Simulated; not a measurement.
{"material": "amorphous Ge₂₃Se₅₃S₂₄", "nominal_atomic_percent": {"Ge": 23.0, "S": 24.0, "Se": 53.0}, "how_its_cells_were_made": "A learned potential (a NEP) cooled 6 melts of about 100 atoms (starting temperature 1200 K) at 0.7 K/ps, under 0.3 GPa, and another, PET-MAD, annealed them. VASP, in r²SCAN+rVV10 without spin, then relaxed each glass's atoms and volume at 0 K. The melts were cooled under a load, which was chosen to bring six trial glasses near their measured densities. So fast a quench leaves more disorder than a real glass has, and the composition may really crystallise or unmix.", "cells": 6, "density": {"method": "The volume that VASP's r²SCAN+rVV10 gave after the learned potential's quench.", "known_error": "It was about 4% under the measured density in 32 chalcogenide glasses and films.", "g_per_cm3": 3.68}, "thermal_conductivity": {"method": "Calculated by the harmonic theory of Allen and Feldman, in r²SCAN+rVV10 without spin, by our plane-wave PAW DFT code. That relaxed each cell's atoms again at its volume, to 0.003 eV/Å, and found its force constants by perturbation theory, at 300 eV and Γ. They were interpolated to 4×4×4 wavevectors, with the long-ranged forces of the Born charges. A mode's diffusivity sums its couplings to the others by the heat flux, and we gave that sum's delta function a Gaussian's standard deviation of 0.46 to 0.47 meV, which is four spacings of the lower half of the modes. The modes have Bose–Einstein statistics, and the structure is frozen at every temperature. Anharmonicity, the long free paths of sound waves, any electrons' heat and a film's interfaces are left out.", "known_error": "It usually reads low, and it failed its check on changes. For about 35 chalcogenide glasses and films at room temperature, it gave a median of about 0.75 of the measured value, and 0.6 to 1.15 for eight in ten. Most bulk selenides read about 0.7, as did Ge₂Sb₂Te₅, the best-measured film, while one laboratory's films and two Te-rich glasses mostly read high. It followed the changes among bulk Ge–Ga–Se glasses, but among like tellurides it did worse than assuming none. Other temperatures are unchecked, and many such glasses soften or crystallise below 600 K.", "numerical_tests": "In tests on about ten chalcogenide cells, another k-point moved the value at 300 K by up to 4%, and the recommended 500 eV by about 1% at most. Leaving out the Born charges' forces lowered it by 2 to 6%. VASP's force constants, with our own sum, gave 7% more in one cell. Twice the atoms moved GeSe₂'s by −1 ± 3%.", "cautions": ["Some of these results are doubtful; see the notes after them."], "at_300_k_w_per_m_k": 0.131, "its_standard_error_over_the_cells": 0.003, "by_cell_at_300_k_w_per_m_k": {"1": 0.12, "2": 0.136, "3": 0.133, "4": 0.137, "5": 0.128, "6": 0.135}, "thermal_diffusivity_at_300_k_mm2_per_s": 0.103, "by_temperature_w_per_m_k": {"100 K": 0.117, "150 K": 0.125, "200 K": 0.128, "250 K": 0.13, "300 K": 0.131, "400 K": 0.133, "500 K": 0.133, "600 K": 0.133}, "notes_on_the_results": {"cautions": ["In cell 4, some interpolated modes away from Γ are imaginary, and are left out."]}}, "minimum_thermal_conductivity": {"method": "Cahill and Pohl's formula, for comparison, with the speeds of sound from Voigt's averages of VASP's r²SCAN+rVV10 elastic constants. For those a learned potential proposed how the ions follow a strain.", "known_error": "It reads high. For about 35 chalcogenides, the value at 300 K was a median 1.3 times the measured one, and 1.1 to 2.1 for eight in ten. Such cells' Young's moduli average about 14% under the measured ones, so the speeds are probably a little low.", "longitudinal_and_transverse_speeds_km_per_s": [2.17, 1.18], "at_300_k_w_per_m_k": 0.26, "at_high_temperature_w_per_m_k": 0.26}, "thermodynamics": {"method": "Our harmonic sums over the same r²SCAN+rVV10 modes of our DFT code, at constant volume.", "known_error": "They weren't checked against measurements. They leave out anharmonicity, expansion, the glass transition and the configurational entropy.", "heat_capacity_j_per_g_k": {"100 K": 0.233, "150 K": 0.288, "200 K": 0.319, "250 K": 0.337, "300 K": 0.347, "400 K": 0.359, "500 K": 0.365, "600 K": 0.369}, "vibrational_entropy_at_300_k_j_per_k_and_mole_of_atoms": 37.8, "zero_point_energy_mev_per_atom": 32.6}, "vibrations": {"method": "Our sums over the same harmonic r²SCAN+rVV10 modes and Allen–Feldman diffusivities of our DFT code, with the cells pooled. A participation ratio is 1 where all atoms share a mode's energy equally.", "known_error": "They weren't checked against measurements. In four cells of various glasses, VASP's wavenumbers agreed within about 5 cm⁻¹ (root mean square). So small a cell describes the lowest band poorly, and overstates a localised mode's participation ratio.", "columns": ["per cent of the modes", "their mean diffusivity in mm²/s", "per cent of the conductivity at 300 K", "their mean participation ratio at Γ", "per cent of the infrared intensity at Γ, by the Born charges of every cell"], "by_wavenumber_per_cm": {"0 to 50": [15.0, 0.29, 45.9, 0.4, 0.6], "50 to 100": [21.6, 0.145, 32.6, 0.4, 2.2], "100 to 150": [16.0, 0.079, 12.9, 0.33, 4.3], "150 to 200": [7.3, 0.029, 2.1, 0.14, 5.4], "200 to 250": [8.8, 0.012, 1.0, 0.1, 10.3], "250 to 300": [13.5, 0.022, 2.8, 0.11, 24.4], "300 to 350": [5.7, 0.014, 0.7, 0.06, 17.2], "350 to 400": [9.5, 0.023, 1.8, 0.07, 29.5], "400 to 450": [2.4, 0.014, 0.3, 0.05, 5.7], "450 to 500": [0.3, 0.0, 0.0, 0.02, 0.4]}}, "dielectric_response": {"method": "Perturbation theory in r²SCAN+rVV10 by our DFT code, on one shifted k-point, with the ions' part from the harmonic modes at Γ. One soft mode can dominate that part in a cell, so these are medians over every cell.", "known_error": "These weren't checked against measurements, and defect levels in a quenched cell's gap can inflate them. In 99 chalcogenide cells the electronic constant was a median 6% above that of a method in VASP, and the static one 9%. In cell 2, the program warned that the k-points may be too few for this response.", "electronic_dielectric_constant": 5.68, "static_dielectric_constant": 7.21, "mean_born_charges_e": {"Ge": 2.43, "S": -1.13, "Se": -0.53}}, "run_times": ["r²SCAN+rVV10 relaxation, perturbation theory with a field and Allen–Feldman sums in our DFT code, 6 runs (100 atoms): 886 to 1,031 s each on 16 vCPUs (AMD EPYC)."]}